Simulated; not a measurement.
{"material": "monolayer Bi₂Se₃ on Ru(0001)", "family": "contacts to monolayer semiconductors", "design": {"channel": "Bi2Se3", "contact": "Ru", "face": null}, "system": "monolayer Bi₂Se₃ on Ru(0001)", "channel": "Bi₂Se₃", "contact": "Ru", "contact_structure": "hcp", "contact_face": "(0001)", "method": "One unstrained sheet on a slab of the contact, relaxed in r²SCAN+rVV10 by our DFT code, with 0.1 eV of Gaussian smearing, from a structure that the learned potential PET-MAD had chosen and relaxed. The Fermi level and the electrostatic potential are from r²SCAN+rVV10 single points in our DFT code. The work of separation is from r²SCAN+rVV10 single points on the whole and its two parts, in our DFT code. The free sheet's HSE06 band edges, from our DFT code, with spin–orbit shifts from HSE06 runs with and without the coupling in our DFT code, are placed by the electrostatic potential at the sheet's innermost atoms. The values are the cells' weighted mean. The check against measurements used spin–orbit shifts from r²SCAN+rVV10 in VASP, and wasn't repeated with the shifts that are used here.", "check_against_measurements": {"summary": "Against published spectra of 18 monolayers on clean conductors (such as those of Bruix et al.), hole barriers were 0.20 eV off (root mean square, and 0.64 at worst), and the change from one channel to another 0.13 eV off, while three monolayer transistors' electron barriers (Xing et al. and Liu et al.) were 0.16 to 0.63 eV under the calculated ones. The change from one contact to another is much less sure: in those spectra it was 0.23 eV off, no better than predicting no change (0.20), and in devices, mostly of thicker flakes that were calculated as one sheet, it was 0.34 eV off against 0.42, a gain that rests on one laboratory's series, with only 5 of 14 large calculated changes measured at half their size or more. One more measured contact gave no result, as its relaxation didn't settle. A later comparison, with one spectrum each of MoSSe, WSSe, PtTe₂, phosphorene, arsenene and PbI₂ (such as that of Sakano et al.), was worse: their hole barriers were 0.38 eV off (0.73 for phosphorene), and a change of channel 0.41 eV, against 0.73 for predicting none. Beyond those, only the dichalcogenides of Mo and W, PtSe₂, InSe and GaSe were compared. The other properties, the metallic compounds and most of the other contacts weren't.", "properties": {"electron barrier": {"bar": "missed, with an error of 0.23 eV in a change of contact in spectra, against 0.20 for predicting no change, though it met the bar in devices and, over all the spectra, for a change of channel", "least_change_taken_as_resolved": "0.45 eV"}, "hole barrier": {"bar": "missed, with an error of 0.23 eV in a change of contact in spectra, against 0.20 for predicting no change, though it met the bar in devices and, over all the spectra, for a change of channel", "least_change_taken_as_resolved": "0.45 eV"}}, "failed": {"a barrier's change between two contacts, against spectra": "an error in a change of 0.23 eV, against a bar of 0.40 and 0.20 for predicting no change, though it beat that against devices"}}, "limits": "This is an ideal, clean and static contact to an undoped sheet, unlike a metal that is evaporated straight onto one. The free sheet's edges are moved rigidly, which leaves out the contact's screening of the gap and the mixing of their states. Barriers read from transistors can be far lower. Only pure Fe, Co and Ni have spin, and no charge density wave is looked for, though a contact's free top layer can relax into one. The sheet can shift one thin slab's work function by up to about 0.3 eV.", "caution": "Some of these results are doubtful; see the notes after them.", "definitions": "The electron barrier is the sheet's conduction edge less the Fermi level, and the hole barrier the Fermi level less its valence edge. The spacing is between the two facing planes of atoms. The work of separation parts the two without letting either relax.", "free_sheet": {"structure": "quintuple layer", "lattice_A": [4.129, 4.129], "ionisation_energy_eV": 6.283, "electron_affinity_eV": 5.511}, "values": {"electron_barrier_eV": -0.95, "hole_barrier_eV": 1.721, "work_function_of_slab_underside_eV": 5.144, "vacuum_level_change_on_adding_sheet_eV": -0.422, "rigid_work_of_separation_J_per_m2": 1.805, "spacing_between_outer_planes_A": 2.182}, "cells": [{"contact_thickness": "5 planes", "contact_strains": [0.0026, 0.0026], "area_A2": 44.3, "weight": 0.5, "values": {"electron_barrier_eV": -0.941, "hole_barrier_eV": 1.713, "work_function_of_slab_underside_eV": 5.135, "vacuum_level_change_on_adding_sheet_eV": -0.404, "rigid_work_of_separation_J_per_m2": 1.846, "spacing_between_outer_planes_A": 2.171}, "largest_force_eV_per_A": 0.01, "structure_from_learned_potential": {"cell_A": [[0.0, 7.152, 0.0], [-6.194, -3.576, 0.0], [0.0, 0.0, 31.807]], "symbols": ["Bi", "Bi", "Se", "Se", "Se", "Bi", "Bi", "Se", "Se", "Se", "Bi", "Bi", "Se", "Se", "Se", "Ru", "Ru", "Ru", "Ru", "Ru", "Ru", "Ru", "Ru", "Ru", "Ru", "Ru", "Ru", "Ru", "Ru", "Ru", "Ru", "Ru", "Ru", "Ru", "Ru", "Ru", "Ru", "Ru", "Ru", "Ru", "Ru", "Ru", "Ru", "Ru", "Ru", "Ru", "Ru", "Ru", "Ru", "Ru"], "positions_A": [[-4.428, 5.628, 23.248], [-2.341, 6.838, 19.356], [-4.447, 7.933, 21.219], [-4.425, 5.63, 17.877], [-2.331, 6.849, 24.805], [-0.296, 5.625, 23.265], [1.78, 6.794, 19.352], [-0.216, 8.025, 21.223], [-0.295, 5.618, 17.495], [1.778, 6.78, 24.803], [-2.361, 9.202, 23.268], [-0.322, 10.396, 19.362], [-2.416, 11.647, 21.214], [-2.358, 9.198, 17.439], [-0.333, 10.404, 24.808], [0.01, -0.009, 15.414], [-0.879, 2.548, 15.418], [-2.659, 0.511, 15.418], [-4.421, -1.531, 15.442], [-1.762, 5.12, 15.414], [-3.533, 3.072, 15.418], [-5.319, 1.02, 15.413], [-1.475, -0.511, 13.365], [-2.36, 2.044, 13.365], [-4.13, 0.0, 13.365], [-5.899, -2.044, 13.365], [-3.245, 4.598, 13.365], [-5.014, 2.554, 13.365], [-0.59, 4.087, 13.365], [0.0, 0.0, 11.209], [-0.885, 2.554, 11.209], [-2.655, 0.511, 11.209], [-4.424, -1.533, 11.209], [-1.77, 5.109, 11.209], [-3.54, 3.065, 11.209], [-5.309, 1.022, 11.209], [-1.475, -0.511, 9.056], [-2.36, 2.044, 9.056], [-4.13, 0.0, 9.056], [-5.899, -2.044, 9.056], [-3.245, 4.598, 9.056], [-5.014, 2.554, 9.056], [-0.59, 4.087, 9.056], [0.0, 0.0, 7.0], [-0.885, 2.554, 7.0], [-2.655, 0.511, 7.0], [-4.424, -1.533, 7.0], [-1.77, 5.109, 7.0], [-3.54, 3.065, 7.0], [-5.309, 1.022, 7.0]]}, "structure_after_dft": {"cell_A": [[0.0, 7.152, 0.0], [-6.194, -3.576, 0.0], [0.0, 0.0, 31.807]], "symbols": ["Bi", "Bi", "Se", "Se", "Se", "Bi", "Bi", "Se", "Se", "Se", "Bi", "Bi", "Se", "Se", "Se", "Ru", "Ru", "Ru", "Ru", "Ru", "Ru", "Ru", "Ru", "Ru", "Ru", "Ru", "Ru", "Ru", "Ru", "Ru", "Ru", "Ru", "Ru", "Ru", "Ru", "Ru", "Ru", "Ru", "Ru", "Ru", "Ru", "Ru", "Ru", "Ru", "Ru", "Ru", "Ru", "Ru", "Ru", "Ru"], "positions_A": [[-4.424, 5.627, 23.243], [-2.327, 6.864, 19.338], [-4.462, 7.929, 21.231], [-4.424, 5.625, 17.876], [-2.334, 6.857, 24.792], [-0.294, 5.626, 23.239], [1.797, 6.765, 19.333], [-0.206, 8.019, 21.232], [-0.295, 5.621, 17.445], [1.79, 6.779, 24.792], [-2.359, 9.202, 23.235], [-0.354, 10.394, 19.339], [-2.411, 11.659, 21.232], [-2.359, 9.196, 17.396], [-0.34, 10.398, 24.792], [0.012, -0.009, 15.387], [-0.879, 2.542, 15.41], [-2.668, 0.512, 15.41], [-4.424, -1.532, 15.413], [-1.768, 5.124, 15.387], [-3.532, 3.077, 15.41], [-5.323, 1.016, 15.387], [-1.475, -0.511, 13.345], [-2.36, 2.044, 13.345], [-4.13, 0.0, 13.345], [-5.899, -2.044, 13.345], [-3.245, 4.598, 13.345], [-5.014, 2.554, 13.345], [-0.59, 4.087, 13.345], [0.0, 0.0, 11.206], [-0.885, 2.554, 11.206], [-2.655, 0.511, 11.206], [-4.424, -1.533, 11.206], [-1.77, 5.109, 11.206], [-3.54, 3.065, 11.206], [-5.309, 1.022, 11.206], [-1.475, -0.511, 9.074], [-2.36, 2.044, 9.074], [-4.13, 0.0, 9.074], [-5.899, -2.044, 9.074], [-3.245, 4.598, 9.074], [-5.014, 2.554, 9.074], [-0.59, 4.087, 9.074], [0.0, 0.0, 7.031], [-0.885, 2.554, 7.031], [-2.655, 0.511, 7.031], [-4.424, -1.533, 7.031], [-1.77, 5.109, 7.031], [-3.54, 3.065, 7.031], [-5.309, 1.022, 7.031]]}}, {"contact_thickness": "6 planes", "contact_strains": [0.0026, 0.0026], "area_A2": 44.3, "weight": 0.5, "values": {"electron_barrier_eV": -0.958, "hole_barrier_eV": 1.73, "work_function_of_slab_underside_eV": 5.152, "vacuum_level_change_on_adding_sheet_eV": -0.44, "rigid_work_of_separation_J_per_m2": 1.764, "spacing_between_outer_planes_A": 2.193}, "largest_force_eV_per_A": 0.011, "structure_from_learned_potential": {"cell_A": [[0.0, 7.152, 0.0], [-6.194, -3.576, 0.0], [0.0, 0.0, 33.944]], "symbols": ["Bi", "Bi", "Se", "Se", "Se", "Bi", "Bi", "Se", "Se", "Se", "Bi", "Bi", "Se", "Se", "Se", "Ru", "Ru", "Ru", "Ru", "Ru", "Ru", "Ru", "Ru", "Ru", "Ru", "Ru", "Ru", "Ru", "Ru", "Ru", "Ru", "Ru", "Ru", "Ru", "Ru", "Ru", "Ru", "Ru", "Ru", "Ru", "Ru", "Ru", "Ru", "Ru", "Ru", "Ru", "Ru", "Ru", "Ru", "Ru", "Ru", "Ru", "Ru", "Ru", "Ru", "Ru", "Ru"], "positions_A": [[-4.728, 4.088, 25.401], [-2.648, 5.259, 21.489], [-4.647, 6.492, 23.355], [-4.719, 4.087, 19.63], [-2.654, 5.244, 26.944], [-0.6, 4.089, 25.409], [1.443, 5.288, 21.498], [-0.65, 6.534, 23.358], [-0.589, 4.089, 19.573], [1.431, 5.293, 26.944], [-2.665, 7.664, 25.381], [-0.574, 8.88, 21.491], [-2.681, 9.973, 23.355], [-2.659, 7.672, 20.014], [-0.569, 8.883, 26.942], [0.008, 0.011, 17.549], [-0.89, 2.554, 17.553], [-2.651, 0.513, 17.577], [-4.414, -1.542, 17.549], [-1.763, 5.115, 17.553], [-3.549, 3.063, 17.548], [-5.302, 1.016, 17.551], [-1.475, -0.511, 15.501], [-2.36, 2.044, 15.501], [-4.13, 0.0, 15.501], [-5.899, -2.044, 15.501], [-3.245, 4.598, 15.501], [-5.014, 2.554, 15.501], [-0.59, 4.087, 15.501], [0.0, 0.0, 13.337], [-0.885, 2.554, 13.337], [-2.655, 0.511, 13.337], [-4.424, -1.533, 13.337], [-1.77, 5.109, 13.337], [-3.54, 3.065, 13.337], [-5.309, 1.022, 13.337], [-1.475, -0.511, 11.216], [-2.36, 2.044, 11.216], [-4.13, 0.0, 11.216], [-5.899, -2.044, 11.216], [-3.245, 4.598, 11.216], [-5.014, 2.554, 11.216], [-0.59, 4.087, 11.216], [0.0, 0.0, 9.054], [-0.885, 2.554, 9.054], [-2.655, 0.511, 9.054], [-4.424, -1.533, 9.054], [-1.77, 5.109, 9.054], [-3.54, 3.065, 9.054], [-5.309, 1.022, 9.054], [-1.475, -0.511, 7.0], [-2.36, 2.044, 7.0], [-4.13, 0.0, 7.0], [-5.899, -2.044, 7.0], [-3.245, 4.598, 7.0], [-5.014, 2.554, 7.0], [-0.59, 4.087, 7.0]]}, "structure_after_dft": {"cell_A": [[0.0, 7.152, 0.0], [-6.194, -3.576, 0.0], [0.0, 0.0, 33.944]], "symbols": ["Bi", "Bi", "Se", "Se", "Se", "Bi", "Bi", "Se", "Se", "Se", "Bi", "Bi", "Se", "Se", "Se", "Ru", "Ru", "Ru", "Ru", "Ru", "Ru", "Ru", "Ru", "Ru", "Ru", "Ru", "Ru", "Ru", "Ru", "Ru", "Ru", "Ru", "Ru", "Ru", "Ru", "Ru", "Ru", "Ru", "Ru", "Ru", "Ru", "Ru", "Ru", "Ru", "Ru", "Ru", "Ru", "Ru", "Ru", "Ru", "Ru", "Ru", "Ru", "Ru", "Ru", "Ru", "Ru"], "positions_A": [[-4.722, 4.091, 25.379], [-2.629, 5.229, 21.478], [-4.636, 6.481, 23.376], [-4.72, 4.088, 19.595], [-2.639, 5.247, 26.94], [-0.592, 4.091, 25.389], [1.412, 5.287, 21.482], [-0.64, 6.547, 23.378], [-0.59, 4.088, 19.541], [1.43, 5.286, 26.94], [-2.658, 7.668, 25.388], [-0.558, 8.907, 21.479], [-2.696, 9.975, 23.377], [-2.657, 7.667, 20.008], [-0.57, 8.894, 26.94], [0.003, 0.014, 17.51], [-0.899, 2.558, 17.529], [-2.655, 0.511, 17.539], [-4.414, -1.542, 17.51], [-1.759, 5.12, 17.529], [-3.553, 3.061, 17.51], [-5.305, 1.007, 17.529], [-1.475, -0.511, 15.476], [-2.36, 2.044, 15.476], [-4.13, 0.0, 15.476], [-5.899, -2.044, 15.476], [-3.245, 4.598, 15.476], [-5.014, 2.554, 15.476], [-0.59, 4.087, 15.476], [0.0, 0.0, 13.346], [-0.885, 2.554, 13.346], [-2.655, 0.511, 13.346], [-4.424, -1.533, 13.346], [-1.77, 5.109, 13.346], [-3.54, 3.065, 13.346], [-5.309, 1.022, 13.346], [-1.475, -0.511, 11.198], [-2.36, 2.044, 11.198], [-4.13, 0.0, 11.198], [-5.899, -2.044, 11.198], [-3.245, 4.598, 11.198], [-5.014, 2.554, 11.198], [-0.59, 4.087, 11.198], [0.0, 0.0, 9.074], [-0.885, 2.554, 9.074], [-2.655, 0.511, 9.074], [-4.424, -1.533, 9.074], [-1.77, 5.109, 9.074], [-3.54, 3.065, 9.074], [-5.309, 1.022, 9.074], [-1.475, -0.511, 7.034], [-2.36, 2.044, 7.034], [-4.13, 0.0, 7.034], [-5.899, -2.044, 7.034], [-3.245, 4.598, 7.034], [-5.014, 2.554, 7.034], [-0.59, 4.087, 7.034]]}}], "notes_on_the_results": {"notes": ["in the slab's own method the sheet's conduction edge lies at −0.44 eV from the Fermi level, so with 0.1 eV of smearing electrons enter that band and hold the Fermi level there; the electron barrier uses HSE06's edge with its spin–orbit shift, which lies at −0.51 eV from that one", "a negative electron barrier means that there is none, and its size is overstated, by up to 0.51 eV, since in the slab's own method, which has no spin–orbit coupling, that band begins to fill so much later", "the sheet is chemically bound, by over 1 J/m², so mixed states may lie in its gap, and the barriers only say where the free sheet's edges would lie"]}, "run_times": ["starting structure from the learned potential PET-MAD, 2 runs (50 to 57 atoms): 51 s each on 16 vCPUs (AMD EPYC).", "r²SCAN+rVV10 relaxation in our DFT code, 2 runs (50 to 57 atoms): 207 to 263 s each on 16 vCPUs (AMD EPYC).", "r²SCAN+rVV10 single point in our DFT code, 2 runs (50 to 57 atoms): 272 to 677 s each on 16 vCPUs (AMD EPYC, Intel Xeon).", "r²SCAN+rVV10 single points on the whole and its two parts in our DFT code, 2 runs (50 to 57 atoms): 80 to 120 s each on 16 vCPUs (AMD EPYC).", "HSE06 run on the free sheet of Bi₂Se₃ for its spin–orbit shifts, without the coupling, started from r²SCAN, in our DFT code (5 atoms): 58 s on 16 vCPUs (Intel Xeon).", "HSE06 run on the free sheet of Bi₂Se₃ for its spin–orbit shifts, with the coupling, started from r²SCAN, in our DFT code (5 atoms): 725 s on 16 vCPUs (Intel Xeon)."]}